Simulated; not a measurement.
{"formula": "Cs3Ag2ScF9", "space_group": "P-3m1", "property": "magnetocrystalline anisotropy and orbital moments", "method": {"name": "r²SCAN with spin–orbit coupling, by second variation with a local stand-in for r²SCAN's exchange–correlation kernel in the spins' response", "program": "dft", "known_error": "On 20 ferromagnetic metals in our tests, given their measured structures and orders, it had the measured easy direction for 15 and the anisotropy constant within a factor of two for 10, but another order can reverse its sign."}, "notes": ["These values belong to the calculated collinear order, which may well not be the real one, and another order would have others.", "The finest k-mesh has 1,152 points, with 149 empty bands and a smearing of 0.1 eV.", "An element's sites are numbered as they come in the structure.", "The remaining notes are on the crystal's structure and ground state.", "Without a U, r²SCAN can turn an insulating oxide or halide with moments into a metal.", "r²SCAN can give a metal moments that are too large, or that the real one lacks, and can choose the wrong order."], "caution": "The crystal's structure or ground state is in some doubt; see the notes after the results.", "structure": {"cell": {"a": 6.294, "c": 7.761}, "sites": [["Cs", "1a", 0, 0, 0], ["Cs", "2d", "1/3", "2/3", 0.3188], ["Ag", "2d", "1/3", "2/3", 0.8296], ["Sc", "1b", 0, 0, 0.5], ["F", "3e", 0.5, 0, 0], ["F", "6i", 0.1525, 0.8475, 0.6493]], "relaxed_in": "r²SCAN", "starting_structure": "a calculated one from the Alexandria database"}, "values": {"anisotropy_constant_MJ_per_m3": null}, "ground_state": {"method": "r²SCAN", "program": "dft", "energy_above_hull_meV_per_atom": 16, "magnetic_order": "ferromagnetic", "kind_of_order_is_decided_in_this_method": false}, "notes_on_the_results": {"notes": ["None of the figures below is given as a value, since it is an oxide or a halide that comes out as a metal, which is often false and then spoils the anisotropy.", "Spin–orbit coupling is added to the collinear state by second variation. In r²SCAN the spin moments within atomic spheres are Ag 0.30, F1 0.11 μB.", "The easy axis comes out as c. Spins at right angles to it, along a, cost 0.0087 meV per magnetic atom more, so K = 0.0104 MJ/m³, to within about 0.0033 from the k-points and their smearing.", "Orbital moments within atomic spheres, in second variation, with the spins along c and then along a, and positive where parallel to the atom's spin: Ag 0.071 and 0.073; F1 −0.004 and −0.005 μB.", "The remaining notes are on the crystal's structure and ground state.", "The magnetic order is undecided, since the lowest states are too close to rank with confidence.", "The Ag ions lie on a symmetry axis and, by a rough count from the net moment, may have their d level partly filled. Uniform strains that split it led to no clearly lower state, but no run started from a Jahn–Teller distortion that alternates from ion to ion. So r²SCAN could have missed a gap that needs such a distortion, or an order of the orbitals or charges.", "The ground state's Fermi level lies about 0.2 eV below a gap of about 3.6 eV, with 1 hole between them for every 15 atoms."]}, "run_times": {"this_property": ["r²SCAN single point with force-theorem magnetic anisotropy, 2 runs (15 atoms, 144 k-points, spin-polarised): 30 s and 73 s (1,152-point k-mesh for the non-self-consistent bands) on 16 vCPUs.", "pymatgen, Ewald sums of magnetic dipoles: 1 s on 4 vCPUs (AMD EPYC).", "Together these used 28 vCPU-minutes."]}}